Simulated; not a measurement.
{"formula": "AgSeS2O8", "space_group": "C2/m", "property": "magnetic ordering temperature, exchange couplings and magnons", "method": {"name": "r²SCAN+rVV10 fit to collinear orders' energies, with a classical Monte Carlo", "program": "The DFT code and UppASD 6.0.2", "known_error": "Our tests had too few crystals with such spins to give its error."}, "notes": ["These values belong to the calculated collinear order, which may well not be the real one, and another order would have others.", "The couplings are from the energies of collinear orders, with the relaxed crystal held. 10 runs were made, in cells of up to 24 atoms. The k-meshes have 60 to 72 points.", "They are fitted to E = −Σ J e·e over pairs of unit vectors, so a positive J favours parallel spins. There are 5 couplings, out to 8.9 Å, which take in those of longer bonds. The fit has no separate term for 2 bonds within that reach, the shortest at 8.77 Å, so their couplings are either missing or taken in by others. They have as many terms as there are energies, so nothing tests the fit.", "The model leaves out anisotropy, which can hold a collinear order against a small gain.", "The Curie–Weiss temperature is much rougher than an ordering temperature, and can have the wrong sign where couplings compete.", "A coupling's neighbours are the number of such pairs that an atom of its first site has, on average.", "With the same couplings, quantum spins S would have mean-field and Curie–Weiss temperatures (S + 1)/S times as large as these classical ones.", "The remaining notes are on the crystal's structure and ground state.", "Where the moments lie on non-metals, the gap in r²SCAN+rVV10 can be far narrower than a hybrid functional's.", "r²SCAN+rVV10 can choose the wrong magnetic order, or give one to a crystal that really has none."], "caution": "Some of these results are doubtful; see the notes after them.", "structure": {"cell": {"a": 8.766, "b": 5.104, "c": 7.324, "beta": 100.25}, "sites": [["Ag", "2a", 0, 0, 0], ["Se", "2c", 0, 0, 0.5], ["S", "4i", 0.3748, 0, 0.263], ["O", "4i", 0.2907, 0, 0.0751], ["O", "4i", 0.2886, 0, 0.4125], ["O", "8j", 0.0148, 0.2608, 0.7162]], "relaxed_in": "r²SCAN+rVV10", "starting_structure": "a calculated one from the Alexandria database"}, "values": {"neel_temperature_K": null, "mean_field_temperature_K": null, "curie_weiss_temperature_K": -33, "model_keeps_the_order": false, "magnon_bandwidth_meV": null, "mean_spins_with_what_they_induce_μB": {"Se": 1.0}, "chief_couplings": [{"pair": "Se–Se", "distance_Å": 5.07, "neighbours": 4, "spins": "half opposed", "J_meV": -1.32}, {"pair": "Se–Se", "distance_Å": 5.1, "neighbours": 2, "spins": "opposed", "J_meV": -1.65}, {"pair": "Se–Se", "distance_Å": 7.32, "neighbours": 2, "spins": "parallel", "J_meV": 0.03}, {"pair": "Se–Se", "distance_Å": 8.24, "neighbours": 4, "spins": "half opposed", "J_meV": -0.01}, {"pair": "Se–Se", "distance_Å": 8.93, "neighbours": 4, "spins": "opposed", "J_meV": 0.0}]}, "ground_state": {"method": "r²SCAN+rVV10", "program": "dft", "energy_above_hull_meV_per_atom": 111, "magnetic_order": "antiferromagnetic"}, "notes_on_the_results": {"notes": ["No d or f shell in it has a moment of over 0.25 μB, so the model takes the atoms with the largest moments for its spins. Such moments needn't act as rigid spins, so its temperatures may be far off.", "All of one atom's couplings add up to: Se +3.36 meV. In such a sum each counts as positive where it favours this order. In the model, parallel spins lie 6.0 meV per spin above this order, with the structure held.", "Cooled in UppASD, the model ends in a spiral or canted state, 0.53 meV per spin below this order. That gain is 24.0% of the cooled state's energy. In that state the Se–Se pairs at 5.07 Å that are parallel in this order have a mean cosine of −0.38, and the Se–Se pairs at 5.07 Å that are opposed in this order have a mean cosine of −0.40.", "In a classical Monte Carlo (UppASD) the cooled state orders at 6.2 K, against 17 K in mean field. Since that state isn't the collinear order that was calculated, neither of its temperatures is given as a value. In one direction its order has next to no stiffness, since its layers or chains are hardly coupled or since couplings cancel, and a lone layer or chain of such spins never quite orders. So the Monte Carlo's figure is only an estimate: the temperature at which the order spreads across the finite sample that was simulated, or across one of its layers. Whether and where the real crystal orders would depend on its anisotropy and on quantum fluctuations, which are left out.", "The remaining notes are on the crystal's structure and ground state.", "The crystal's relaxation moved far from the starting structure.", "The crystal's strongest bonds, judged by their lengths, formed layers before its relaxation, and now form a three-dimensional network."]}, "run_times": {"this_property": ["r²SCAN+rVV10 single point, 10 runs (24 atoms, spin-polarised): from 8 s (72 k-points) to 14 s (64 k-points) on 16 vCPUs (AMD EPYC), summing to 1.7 min.", "UppASD, classical Heisenberg Monte Carlo temperature scan with the model's ground state (2 spins and 16 couplings per cell, supercells of some thousands of spins): 30 s on 16 vCPUs (Intel Xeon).", "Together these used 35 vCPU-minutes."]}}